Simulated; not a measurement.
{"material": "amorphous Nb₅₃La₄₇ oxide", "family": "optical oxide films and glasses", "design": {"base": "Nb", "second": "La", "second_percent": 47, "third": null, "third_percent": 0, "fourth": null, "fourth_percent": 0}, "nominal_atomic_percent": {"La": 15.51, "Nb": 17.49, "O": 67.0}, "method": "One cell of this glass, which learned potentials quenched from the melt and DFT then relaxed. One cell's values scatter about the glass's. Springs kept the hot anions from pairing. So fast a quench leaves more disorder than a real glass has, and the composition may really crystallise or unmix. VASP then calculated the cells in r²SCAN+rVV10 at one k-point, without spin. A cell counts as relaxed if no force is over 0.15 eV/Å. A learned potential proposes how the ions follow a strain or a field, and directions in which it slides are pinned. That can leave one cell's modulus a fifth too high. The moduli are Voigt's averages, an upper bound. Neighbours are counted within 1.32 times the cation's usual distance to its three nearest anions, and their means are over the cations. The mean bond length averages each kind of bond's median. The formation energy is from the elements' crystals and molecules, whose runs had their own cutoff and k-meshes, with no correction. The electrons' responses are plain r²SCAN's. The spectrum is of independent electrons on a finer mesh, with the empty bands raised by HSE06's shift. Tauc's line is fitted where α is 30,000 to 200,000 per cm, and no gap is given where it ends well below the cells' lowest transitions. The index is at 633 nm, from ε∞ in a finite field, with that spectrum's dispersion.", "check_against_measurements": {"summary": "Against measurements on dense films and bulk glasses of oxides and oxynitrides, this method's mean error, and its root-mean-square error in a change, were: density 1% low and 5% (45 cases); Young's modulus 18% low and 21% (29 cases); index 1% high and 3% (34 cases); dielectric constant κ 3% low and 37% (76 cases); Tauc gap 13% low and 23% (31 cases, and 1 with no value). Over amorphous materials of all sorts, they were 1% high and 2% for 50 bond lengths, and 1% high and 13% for 53 coordination numbers. No formation energy or thermal conductivity was compared.", "properties": {"density": {"bar": "met", "least_change_taken_as_resolved": "12%"}, "Young's modulus": {"bar": "missed, with an error in a change of 21% (23% among films), against a bar of 11% and 64% for predicting no change", "least_change_taken_as_resolved": "26%"}, "refractive index": {"bar": "missed, with an error in a change of 4.1% among films, against a bar of 3.5% and 19% for predicting no change", "least_change_taken_as_resolved": "7%"}, "dielectric constant κ": {"bar": "missed, with an error in a change of 37% (45% among films), against a bar of 15% and 90% for predicting no change", "least_change_taken_as_resolved": "57%"}, "Tauc gap": {"bar": "missed, with an error in a change of 23%, against a bar of 9% and 39% for predicting no change", "least_change_taken_as_resolved": "26%"}, "mean bond length": {"bar": "missed, with an error in a change of 2.7% among films, against a bar of 2% and 22% for predicting no change", "least_change_taken_as_resolved": "4%"}, "mean coordination number": {"bar": "missed, with an error in a change of 13% (15% among films), against a bar of 10% and 69% for predicting no change", "least_change_taken_as_resolved": "17%"}}}, "known_limit": "In the comparison with measurements, five of nine films with much La or Zr had a calculated κ of 1.6 to 1.8 times the measured one, though two of LaLuO₃ had a third too little. So a rise in κ that comes from adding either may not be real.", "atoms_in_the_cell": {"La": 15, "Nb": 17, "O": 65}, "density_g_per_cm3": 5.469, "youngs_modulus_gpa": 72.69, "mean_coordination": 6.625, "mean_bond_length_angstrom": 2.283, "formation_energy_ev_per_atom": -3.331, "static_dielectric_constant": 24.653, "refractive_index": 2.093, "tauc_gap_ev": 4.672, "bulk_modulus_gpa": 78.211, "shear_modulus_gpa": 27.02, "electronic_dielectric_constant": 4.215, "hse06_gap_between_levels_at_gamma_ev": 4.519, "failures": [], "structure_from_the_learned_potential": {"cubic_cell_side_angstrom": 11.334, "positions_angstrom": {"La": [[3.165, 4.349, 10.61], [6.533, 2.234, 5.176], [9.465, 6.545, 9.38], [8.386, 10.153, 4.358], [8.543, 4.682, 1.565], [4.021, 6.964, 1.529], [1.856, 9.63, 10.035], [1.389, 6.254, 7.804], [9.845, 1.295, 6.983], [6.214, 7.018, 5.828], [1.089, 3.939, 2.933], [4.987, 1.242, 8.798], [1.184, 10.006, 3.217], [5.9, 10.903, 0.519], [2.269, 1.383, 5.659]], "Nb": [[10.31, 7.078, 3.763], [7.097, 8.174, 1.902], [6.118, 5.443, 9.613], [11.153, 9.4, 6.583], [9.694, 4.572, 6.023], [7.603, 10.211, 7.961], [4.965, 2.94, 2.188], [9.264, 9.772, 10.668], [2.342, 6.92, 4.548], [2.575, 1.083, 0.271], [3.097, 9.5, 6.834], [0.584, 6.986, 0.491], [0.806, 2.376, 9.283], [3.924, 4.252, 6.406], [10.53, 1.372, 3.706], [4.789, 9.979, 4.049], [8.739, 1.541, 10.499]], "O": [[3.355, 4.89, 8.074], [5.423, 3.751, 9.453], [2.836, 2.224, 9.715], [9.069, 2.983, 0.192], [2.397, 3.834, 5.473], [6.265, 10.36, 9.233], [8.321, 3.449, 6.484], [10.46, 5.143, 7.613], [2.895, 8.333, 8.281], [1.062, 10.254, 7.711], [4.71, 6.258, 10.517], [10.332, 11.077, 2.871], [3.447, 6.387, 5.94], [4.496, 2.447, 6.721], [6.753, 3.009, 2.672], [4.61, 8.865, 5.967], [8.999, 6.119, 5.172], [7.248, 9.038, 6.549], [10.154, 2.244, 9.219], [3.728, 11.159, 10.578], [2.782, 5.672, 3.284], [0.071, 0.201, 5.406], [4.273, 2.471, 3.811], [5.595, 8.565, 0.828], [0.878, 2.005, 7.514], [2.165, 8.185, 0.521], [8.717, 0.028, 0.363], [10.77, 3.283, 5.236], [6.748, 6.265, 8.055], [10.391, 5.429, 2.899], [1.647, 8.609, 5.769], [8.298, 8.545, 0.383], [9.48, 10.295, 6.79], [8.74, 7.904, 3.151], [6.033, 11.218, 4.651], [10.858, 7.872, 7.528], [7.257, 10.096, 2.346], [10.615, 8.846, 4.733], [10.968, 9.261, 10.993], [4.485, 4.541, 1.411], [7.699, 5.385, 10.585], [0.559, 6.298, 4.972], [0.252, 7.774, 2.437], [2.241, 2.777, 1.057], [1.126, 1.672, 3.581], [3.546, 11.183, 7.48], [0.999, 4.191, 9.549], [8.654, 8.761, 9.124], [10.132, 6.311, 0.288], [5.907, 8.325, 3.719], [10.226, 2.782, 2.575], [6.765, 6.333, 2.01], [4.628, 1.633, 0.847], [0.685, 7.039, 9.886], [0.927, 0.814, 10.482], [8.825, 1.182, 4.734], [3.045, 8.301, 3.455], [9.106, 11.203, 9.21], [6.952, 1.573, 10.229], [5.574, 4.681, 5.568], [3.078, 10.651, 4.82], [4.418, 10.526, 2.38], [1.592, 5.522, 0.902], [7.279, 0.61, 7.223], [1.864, 11.13, 1.331]]}}, "structure_relaxed_by_dft": {"cubic_cell_side_angstrom": 11.261, "positions_angstrom": {"La": [[3.113, 4.406, 10.524], [6.468, 2.228, 5.132], [9.365, 6.472, 9.241], [8.348, 10.111, 4.345], [8.477, 4.599, 1.55], [3.977, 6.948, 1.562], [1.877, 9.601, 10.031], [1.422, 6.332, 7.728], [9.748, 1.306, 6.912], [6.27, 6.907, 5.715], [1.105, 3.92, 2.981], [4.968, 1.264, 8.732], [1.261, 9.955, 2.985], [5.839, 10.802, 0.507], [2.25, 1.33, 5.656]], "Nb": [[10.227, 7.061, 3.739], [7.044, 8.082, 1.895], [6.076, 5.439, 9.523], [11.12, 9.38, 6.539], [9.717, 4.552, 5.906], [7.551, 10.129, 7.901], [4.884, 2.954, 2.175], [9.212, 9.697, 10.629], [2.349, 6.813, 4.574], [2.583, 1.18, 0.206], [3.15, 9.408, 6.841], [0.566, 6.968, 0.47], [0.666, 2.456, 9.215], [3.888, 4.224, 6.36], [10.474, 1.355, 3.652], [4.719, 9.868, 4.005], [8.652, 1.512, 10.432]], "O": [[3.308, 4.852, 8.027], [5.389, 3.746, 9.35], [2.789, 2.255, 9.694], [9.076, 2.949, 0.164], [2.342, 3.824, 5.442], [6.241, 10.267, 9.207], [8.332, 3.46, 6.391], [10.466, 5.106, 7.503], [3.028, 8.306, 8.329], [1.147, 10.193, 7.658], [4.66, 6.267, 10.401], [10.261, 10.961, 2.855], [3.533, 6.315, 5.925], [4.445, 2.414, 6.672], [6.679, 2.997, 2.683], [4.623, 8.772, 5.9], [8.907, 6.1, 5.146], [7.199, 8.984, 6.464], [9.978, 2.324, 9.089], [3.719, 11.134, 10.472], [2.854, 5.572, 3.316], [0.047, 0.148, 5.422], [4.197, 2.488, 3.808], [5.592, 8.462, 0.758], [0.85, 2.032, 7.458], [2.141, 8.217, 0.649], [8.627, 0.003, 0.391], [10.744, 3.19, 5.112], [6.825, 6.23, 7.988], [10.283, 5.382, 2.896], [1.678, 8.355, 5.933], [8.296, 8.459, 0.439], [9.41, 10.219, 6.784], [8.621, 7.908, 3.236], [5.926, 11.15, 4.595], [10.744, 7.882, 7.538], [7.094, 10.003, 2.386], [10.638, 8.764, 4.719], [10.918, 9.176, 10.952], [4.504, 4.559, 1.344], [7.622, 5.358, 10.542], [0.539, 6.175, 4.907], [0.122, 7.761, 2.356], [2.337, 2.8, 1.161], [1.145, 1.563, 3.535], [3.595, 11.122, 7.413], [0.939, 4.252, 9.546], [8.573, 8.699, 9.087], [10.09, 6.238, 0.214], [5.711, 8.156, 3.608], [10.184, 2.731, 2.49], [6.764, 6.247, 2.061], [4.605, 1.588, 0.882], [0.83, 7.065, 9.834], [0.816, 0.957, 10.412], [8.746, 1.187, 4.661], [2.938, 8.206, 3.479], [9.07, 11.145, 9.17], [6.859, 1.577, 10.24], [5.579, 4.605, 5.541], [2.994, 10.487, 4.817], [4.216, 10.35, 2.333], [1.617, 5.539, 0.946], [7.212, 0.623, 7.187], [1.776, 11.068, 1.105]]}}, "run_times": ["melt and quench on the learned potential PET-MAD-S 1.6 (with VASP's single points, to correct its pressure), 6 runs (97 to 103 atoms): 6,158 to 10,362 s each on 4 vCPUs (AMD EPYC, Intel Xeon).", "r²SCAN+rVV10 relaxation in VASP, 6 runs (97 to 103 atoms): 708 to 4,243 s each on 16 vCPUs (AMD EPYC, Intel Xeon).", "r²SCAN response to a field in VASP, 4 runs (97 to 103 atoms): 2,148 to 6,552 s each on 16 vCPUs (AMD EPYC, Intel Xeon).", "r²SCAN+rVV10 force constants in VASP, 4 runs (97 to 103 atoms): 773 to 2,411 s each on 16 vCPUs (AMD EPYC, Intel Xeon).", "r²SCAN+rVV10 elastic constants in VASP, 6 runs (97 to 103 atoms): 1,531 to 2,876 s each on 16 vCPUs (AMD EPYC, Intel Xeon).", "HSE06 levels in VASP, 4 runs (97 to 103 atoms): 350 to 638 s each on 16 vCPUs (AMD EPYC).", "r²SCAN optical spectrum in VASP, 4 runs (97 to 103 atoms): 831 to 1,897 s each on 16 vCPUs (AMD EPYC, Intel Xeon).", "r²SCAN response to a field in VASP (again, by damped steps, as the Born charges had missed their sum rule) (103 atoms): 3,616 s on 16 vCPUs (Intel Xeon)."]}